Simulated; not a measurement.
{"formula": "HoAsS", "space_group": "Pnma", "property": "plasma frequency and Fermi velocity", "method": {"name": "r²SCAN", "program": "Our DFT code and BoltzTraP2 26.3.1", "known_error": "In our tests on 28 metals, its plasma frequencies missed the measured ones by 13% in the median and were mostly too high, most of all in the magnets Fe and FeSn, at 1.7 and 2.6 times the measured."}, "notes": ["The remaining notes are on the crystal's structure and ground state.", "Ho is calculated as trivalent, with its 4f electrons held in the core, so their moment and levels are left out. Its PAW file is pslibrary's, regenerated with an added f projector that was set by agreement with VASP."], "caution": "Some of these results are doubtful; see the notes after them.", "structure": {"cell": {"a": 16.877, "b": 3.792, "c": 3.822}, "sites": [["Ho", "4c", 0.1456, 0.25, 0.2359], ["As", "4c", 0.0011, 0.25, 0.72], ["S", "4c", 0.3128, 0.25, 0.2382]], "relaxed_in": "r²SCAN", "starting_structure": "a calculated one from the Open Quantum Materials Database"}, "values": {"plasma_frequency_eV": null, "rms_fermi_velocity_1e5_m_per_s": null, "resistivity_times_mean_free_path_1e-16_ohm_m2": null}, "ground_state": {"method": "r²SCAN", "program": "our DFT code", "energy_above_hull_meV_per_atom": 0, "magnetic_order_without_4f_moments": "none"}, "notes_on_the_results": {"notes": ["The sums over the Fermi surface are at 300 K, without spin–orbit coupling. The plasma frequency is Drude's, unscreened. All electrons are taken to have one mean free path λ, which isn't calculated. Correlations that make electrons heavier are left out. The figures below failed a check, so they are only a guide, and aren't given as values.", "The plasma frequency is 0.88 eV along b, 0.48 along c and 0.08 along a, with a root mean square of 0.58. The root-mean-square velocity is 5.22 × 10⁵ m/s. On their own k-mesh, these sums have 0.010 states per eV and atom at the Fermi level.", "The resistivity times λ is 426 × 10⁻¹⁶ Ω m² along b, 1100 along c and 32000 along a, with a harmonic mean of 903. A product of over 999 isn't given as a value, since it is only rough, and the k-mesh's noise can make it far too low.", "With under 0.02 states per eV and atom at the Fermi level the sums are unsure, since the k-meshes may miss or misjudge such small pockets of carriers. The valence and conduction bands overlap by next to nothing, if at all, so the number of carriers depends strongly on the temperature.", "A plasma frequency under 0.2 eV may be mostly the k-mesh's noise.", "A check of the slopes at some points suggests that the interpolation makes the plasma frequency about 5% too low.", "The remaining notes are on the crystal's structure and ground state.", "The ground state's bands, in r²SCAN, touch or overlap only slightly, and that functional can close a real gap."]}, "run_times": {"this_property": ["Our DFT code, r²SCAN single point with band energies, 26 runs (12 atoms, 98 k-points): from 11 s (bands at 70 k-points) to 72 s (bands at 1,602 k-points) on 16 vCPUs, summing to 18 min.", "BoltzTraP2, band interpolation and Boltzmann transport, 5 runs (12 atoms): from 5 s (6 bands, 70 irreducible k-points) to 63 s (6 bands, 2,682 irreducible k-points) on 4 vCPUs (AMD EPYC), summing to 91 s.", "BoltzTraP2, band interpolation and Boltzmann transport, 2 runs (12 atoms, 6 bands): 3.5 min (7,050 irreducible k-points) and 17 min (14,415 irreducible k-points) on 32 vCPUs (AMD EPYC).", "Together these used 16 vCPU-hours."]}}